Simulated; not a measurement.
{"formula": "YIn(AsO4)2", "space_group": "I-4m2", "property": "effective masses", "method": {"name": "r²SCAN without spin–orbit coupling or phonons, as the bare bands' conductivity masses, averaged over each edge's carriers at 300 K", "program": "The DFT code and BoltzTraP2 26.3.1", "known_error": "We have no test on bands as narrow as its holes', whose masses depend strongly on the functional, and whose real carriers often hop as small polarons, while in our tests the electrons' masses of 12 semiconductors were 8% off HSE06's."}, "notes": ["A carrier's mass is the harmonic mean over directions.", "The distance to the next band is the least at one k-point, among the states within 0.1 eV of the edge.", "Coordinates of k are in the reciprocal axes of the conventional cell.", "The remaining notes are on the crystal's structure and ground state.", "The gap in r²SCAN is typically 20 to 30% too narrow, by our tests."], "values": {"electron_mass_mₑ": 0.38, "electron_masses_by_direction_mₑ": {"in the ab plane": 0.39, "along c": 0.36}, "electron_density_of_states_mass_mₑ": 0.37, "effective_density_of_conduction_states_at_300_K_per_cm3": 5.6e+18, "conduction_bottom_at": "Γ", "distance_to_the_next_conduction_band_eV": 2.83, "hole_mass_mₑ": 3.3, "hole_masses_by_direction_mₑ": {"in the ab plane": 2.8, "along c": 5.4}, "hole_density_of_states_mass_mₑ": 5.6, "effective_density_of_valence_states_at_300_K_per_cm3": 3.4e+20, "valence_top_at": "near k = (0, 0, 0.18)", "distance_to_the_next_valence_band_eV": 0.06}, "structure": {"cell": {"a": 6.975, "c": 6.228}, "sites": [["Y", "2a", 0, 0, 0], ["In", "2c", 0, 0.5, 0.25], ["As", "2b", 0, 0, 0.5], ["As", "2d", 0, 0.5, 0.75], ["O", "8i", 0.1842, 0, 0.6769], ["O", "8i", 0.3198, 0, 0.0698]], "relaxed_in": "r²SCAN", "starting_structure": "a calculated one, made by putting other elements into a structure from the Materials Project or the Crystallography Open Database and relaxing it with the learned potential PET-OMat"}, "ground_state": {"method": "r²SCAN", "program": "dft", "energy_above_hull_meV_per_atom": 27, "magnetic_order": "none"}, "notes_on_the_results": {"notes": ["The valence band comes within 0.02 eV of its top at Γ too."]}, "run_times": {"this_property": ["r²SCAN single point with band energies, 4 runs (12 atoms, 4×4×4 k-mesh): from 7 s (bands at 1 k-point) to 26 s (bands at 93 k-points) on 4 vCPUs (AMD EPYC), summing to 58 s.", "r²SCAN single point with band energies, 3 runs (12 atoms, 4×4×4 k-mesh): from 11 s to 22 s (both of those: bands at 320 k-points) on 16 vCPUs (AMD EPYC), summing to 46 s.", "BoltzTraP2, band interpolation and Boltzmann transport (12 atoms, 6 bands, 301 irreducible k-points): 17 s on 4 vCPUs (AMD EPYC).", "Together these used 17 vCPU-minutes."]}}